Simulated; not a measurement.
{"fragment": "CCH2OH", "formula": "C2H3O", "face": "Co(0001)", "about": "Part of a network of reactions for the thermal atomic layer deposition of Co on itself. The slab was cut from the crystal at rev-vdW-DF2's lattice (a = 2.478, c = 4.003 Å), and is 6.0 Å thick, with its lowest 50% of atoms held. It's a magnet in rev-vdW-DF2, with up to 1.7 μB on an atom, and the learned potentials that proposed its structures take no spin. In rev-vdW-DF2's tests of this slab with Cl, CO and an adatom, a finer k-mesh than the energies' moved an energy of adsorption by up to 0.02 eV (1.2%), a wider cell (where the site was the same) by 0.01 eV (0.7%), and more held layers by 0.02 eV (0.9%), where the percentages are of those energies' mean size. r²SCAN+rVV10 makes the clean slab a stronger magnet than rev-vdW-DF2 does (1.80 μB an atom against 1.67), and can stand apart on it: counted from CH₄ and H₂, it puts a C atom 0.67 eV higher, against at most 0.13 on the pure metals without spin.", "method": "Plane-wave PAW DFT. rev-vdW-DF2 made the structures and vibrations, from starts that learned potentials proposed, and r²SCAN+rVV10, optB88-vdW and RPBE are single points on those structures. optB88-vdW is close kin to rev-vdW-DF2, so their agreement shows little, and RPBE has no dispersion, so it binds large fragments too weakly. A star marks what is adsorbed. Each fragment is alone in its cell on a clean face, where a film that grows is crowded and rough. Energies are electronic, with no zero-point energy unless they say so. The slab is Co64, with its lowest 32 atoms held, in a cell of 0.85 nm² by 22.5 Å, with a dipole correction. Its k-mesh is 2×2 shifted for structures and 3×3 shifted for energies, which are extrapolated from a Gaussian smearing of 0.2 eV. Each energy had a search for lower electronic states. rev-vdW-DF2's also tested for a magnet, and the other methods have spin only where it found one. Free molecules and solids were relaxed in rev-vdW-DF2 too, in cells and meshes of their own, and each method has one cutoff for them and the slab. Atoms count as bonded within 1.22 times the sum of their covalent radii plus 0.1 Å, and hollows of different stacking aren't told apart. Wavenumbers are with the slab held still, so by the reduced mass the stretch of a bond to one of its atoms is too low, by up to about half where that atom is much the lighter.", "search": "The learned potential PET-MAD relaxed 112 starts, which were made by docking it at random sites. It then tried 64 changes to the lowest. Another learned potential relaxed 144 more starts. DFT relaxed 5 of the proposed structures.", "known_errors": ["Against 9 binding energies of H, O and small molecules on Ru, Rh and Ir, derived from measurements, the mean absolute error was 0.33 eV (29% of the mean size) in rev-vdW-DF2, 0.49 (43%) in r²SCAN+rVV10, 0.33 (29%) in optB88-vdW and 0.29 (25%) in RPBE. In rev-vdW-DF2, all of them were too strong. RPBE's error is mostly that of NH₃ and two alkanes, which it binds too weakly or not at all. In rev-vdW-DF2, 7 differences between them of over 0.2 eV (0.61 on average) were 25% off, and 100% had the right sign. So rev-vdW-DF2 missed our pass mark (0.2 eV and 25%, with differences under 50% off and 85% right in sign). Trends between faces are barely tested. No measured case had a halogen, a precursor or a large ligand, or was on Mo or a compound.", "A random 75 early fragments were searched again, about three times as hard and from another seed. In rev-vdW-DF2 that found a state over 0.1 eV lower (3% of a mean formation energy) in 6 of them, by at most 0.8 eV. The larger ones among them had had about 50 to 65 starts on PET-MAD, where later ones have 112."], "first_starts_that_became_something_else_on_PET-MAD": {"CCHOH* + H*": 4, "CHCOH* + H*": 1, "CHC* + OH* + H*": 1}, "formation_energy_eV": {"reaction": "2 CH4(g) + H2O(g) → CCH2OH* + 3.5 H2(g)", "rev-vdW-DF2": 2.24, "r²SCAN+rVV10": 2.83, "optB88-vdW": 2.23, "RPBE": 3.23, "range": "1.00 eV, 38% of their mean size (0.60 eV without RPBE)", "signs": "agree"}, "in_rev-vdW-DF2": {"bonded": "C to 3 Co", "bonds_to_the_slab_Å": {"C1–Co(s)": [1.86, 1.87, 1.88]}, "own_bonds_Å": {"C1–C2": 1.5, "C2–H3": 1.11, "C2–H4": 1.1, "C2–O5": 1.43, "O5–H6": 0.98}, "bader_charge_e": -0.46, "bader_charges_e": {"C1": -0.54, "C2": 0.51, "H3": 0.03, "H4": 0.05, "O5": -1.03, "H6": 0.53}, "work_function_eV": {"clean": 5.21, "with_it": 5.24}, "d_band_centre_of_the_bonded_atoms_when_clean_eV": -1.39, "moment_of_the_cell_μB": {"clean": 106.89, "with_it": 104.9}, "largest_move_of_a_slab_atom_Å": 0.07, "wavenumbers_cm-1": "41 74 134 224 316 373 394 568 882 973 1038 1136 1259 1338 1405 2867 2959 3550", "poses_and_their_eV_above_it_on_the_structures_mesh": [["C to 3 Co", 0.0], ["C to 3 Co", 0.12]], "structure_Å": "C1 0.00 0.00 1.21; C2 -0.12 0.10 2.70; H3 0.88 0.31 3.13; H4 -0.46 -0.86 3.12; O5 -1.08 1.07 3.11; H6 -0.86 1.91 2.66; Co(s) -1.25 -0.77 0.03; Co(s) 1.27 -0.76 0.06; Co(s) 0.02 1.44 0.02"}, "run_times": ["a search for a fragment's poses with the learned potential PET-MAD (70 atoms): 374 s on 16 vCPUs (AMD EPYC).", "relaxations with a learned potential, and not DFT (70 atoms): 17 s on one shared H100.", "rev-vdW-DF2 relaxation of a slab, 6 runs (64 to 70 atoms): 82 to 837 s each on 16 vCPUs (AMD EPYC, Intel Xeon).", "rev-vdW-DF2 single point on a slab, with a search for lower electronic states, 3 runs (64 to 70 atoms): 138 to 294 s each on 16 vCPUs (Intel Xeon).", "r²SCAN+rVV10 single point on a slab, with a search for lower electronic states, 2 runs (64 to 70 atoms): 241 to 439 s each on 16 vCPUs (AMD EPYC, Intel Xeon).", "optB88-vdW single point on a slab, with a search for lower electronic states, 2 runs (64 to 70 atoms): 163 to 277 s each on 16 vCPUs (AMD EPYC, Intel Xeon).", "RPBE single point on a slab, with a search for lower electronic states, 2 runs (64 to 70 atoms): 124 to 126 s each on 16 vCPUs (AMD EPYC).", "rev-vdW-DF2 force constants of an adsorbate by finite differences in the DFT code (70 atoms): 943 s on 16 vCPUs (AMD EPYC)."]}